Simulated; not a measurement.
{"material": "amorphous SiO₂/largely crystalline HfO₂ with an oxide layer of 75% Tm and 25% Po", "family": "dipole layers between amorphous silica and largely crystalline hafnia", "design": {"dopant": "Po", "codopant": "Tm", "share": 75}, "added_cations_1e14_per_cm2": {"Po": 1.81, "Tm": 5.44}, "method": "Learned potentials made this structure. NEP89 quenched the two films, and PET-MAD relaxed them, and then, with every mass set to 25 u, melted the middle of the stack at 5000 K, held it at 3200 K for 4.5 ps, cooled it to 1400 K in 9 ps and then to 100 K, and relaxed it. r²SCAN in our DFT code at 500 eV (PAW, Γ point, dipole correction) then relaxed it for up to 12 steps, towards 0.12 eV/Å. Atoms tagged 0 stayed where the potentials put them, and those tagged 2 moved as one body. The undoped stacks' and crystalline oxides' values were calculated beforehand in our DFT code, with the same PAW files. A threshold shift is the vacuum step of a blank, which is the same stack with a layer of HfO₂, less this stack's. The learned potential is poor for open 4f shells, so it melted Lu in place of Tm, and only the DFT relaxation tells the two apart. There Tm is trivalent, with its 4f electrons held in the core, so their levels are left out of the gap.", "check_against_measurements": "This method missed its check: for six elements, differences between mean shifts were 0.32 V off, where 0.25 was allowed and predicting no change gives 0.44. That supports a large change's direction, and not its size. The other quantities are unchecked. No measured shift was compared for Po. No measured shift was compared for Tm.", "limits": "There is no silicon channel, gate metal or fixed charge, and the layer was put at the interface by hand. The potentials have no explicit long-range electrostatics. PET-MAD's energies favour large dipoles more than r²SCAN's do, so it probably exaggerates differences between layers. The slab's free faces can set its gap. The melt's height is fixed by an assumed volume for each oxide, which the added thickness mostly repeats.", "note": "This is one small glass. Its step scatters from glass to glass by 0.6 to 1.2 V, depending on the layer, so only the mean of many is a prediction. A state's shares are as our DFT code divides it among the atoms, and another division would give other shares.", "caution": "Some of these results are doubtful; see the notes after them.", "zero_of_the_shifts": "The blank only adds HfO₂ to HfO₂, which should shift nothing, yet its vacuum step lies 0.26 ± 0.05 V from that of the stack with no layer, for an unknown cause. So the zero of these shifts is unsure by about that much, and those from the blank were mostly more negative than the measured ones.", "threshold_shift_of_all_cells_V": {"mean": -0.529, "standard_error": 0.073, "cells": 125, "mean_from_the_stack_with_no_layer": -0.262}, "r2SCAN": {"vacuum_step_hafnia_less_silica_eV": -0.409, "slab_gap_eV": 2.886, "highest_filled_state_shares": {"Si": 0.0, "O": 0.94, "Hf": 0.06, "Tm": 0.0, "Po": 0.0}, "lowest_empty_state_shares": {"Si": 0.01, "O": 0.45, "Hf": 0.07, "Tm": 0.03, "Po": 0.45}, "threshold_shift_V": -0.751, "largest_force_left_eV_per_angstrom": 0.07, "dopants": {"Po": {"effective_coordination_number": 3.56, "oxygen_bond_angstrom": 2.088, "share_of_its_oxygens_on_Si": 0.11, "share_of_its_oxygens_on_Hf": 0.89}, "Tm": {"effective_coordination_number": 5.19, "oxygen_bond_angstrom": 2.195, "share_of_its_oxygens_on_Si": 0.35, "share_of_its_oxygens_on_Hf": 0.69}}, "Si_O_Si_bridges": 43, "oxygens_on_one_Si": 10, "O_O_bonds": 0}, "structure_from_the_learned_potentials": {"cell_angstrom": [10.5, 10.5, 30.0], "elements": "Si Si O O Si O Si O Si Si O O O O O O Si O O Si O O Si O O O O O Si O O O O Si O O Si Si O O Si O Si Si O O Si Si O O O O O O Si O O O O O O O Si O O Si O Si Si O O Si O O O O O O Hf O Hf O O O Hf O O O O O O O Hf O O Hf O O O Hf O Hf Hf Hf Hf O Hf O Hf Hf O Hf O O O O O Hf O O Hf Hf O O Hf Hf O O O O O O O O O Hf Hf O O O Hf O Hf Hf Tm Po O O O Tm O O O O Tm O O Tm O O O Po O Tm Tm", "tags": "010100001110000111011110010011111110011000011100010101100011100111101110222111122111211111221222111121221221211221212112212121111211122211211112111111111111111111111", "positions_angstrom": [[4.026, 0.804, 6.349], [8.339, 0.492, 14.3], [7.85, 9.579, 5.503], [7.705, 6.868, 10.07], [6.425, 9.243, 6.261], [7.815, 1.216, 8.717], [9.622, 6.257, 6.178], [5.628, 2.714, 8.996], [5.057, 8.409, 11.121], [2.562, 2.612, 10.81], [6.398, 3.606, 16.354], [0.784, 2.546, 5.658], [5.471, 4.987, 5.709], [0.204, 5.222, 5.478], [9.85, 6.064, 7.797], [5.297, 7.773, 9.641], [7.15, 2.334, 9.646], [1.838, 9.973, 9.811], [6.724, 6.075, 7.77], [6.334, 6.525, 9.277], [10.215, 5.246, 10.163], [3.665, 3.755, 10.502], [0.934, 4.35, 12.614], [9.876, 7.841, 5.831], [8.093, 5.905, 5.669], [4.925, 10.032, 11.147], [2.8, 4.302, 5.597], [1.184, 4.244, 7.671], [7.686, 7.027, 11.688], [7.609, 1.485, 11.14], [1.701, 6.189, 9.335], [2.168, 2.034, 9.369], [8.095, 2.1, 13.963], [4.717, 4.039, 9.298], [5.548, 5.264, 9.923], [3.598, 0.368, 7.882], [8.024, 10.09, 8.626], [0.768, 6.453, 10.672], [6.324, 7.908, 12.047], [4.524, 2.376, 6.193], [1.084, 0.961, 5.961], [5.212, 10.276, 5.877], [9.383, 9.387, 6.073], [8.5, 0.089, 11.367], [1.278, 5.905, 12.12], [7.301, 5.535, 12.261], [1.238, 4.073, 6.059], [2.177, 0.593, 8.671], [4.113, 4.438, 7.85], [8.074, 8.818, 17.465], [6.049, 7.687, 5.862], [3.741, 7.844, 11.926], [2.629, 0.649, 5.48], [8.016, 9.591, 10.17], [4.299, 0.475, 12.35], [6.734, 9.429, 7.863], [9.28, 9.691, 7.678], [1.032, 0.646, 7.549], [7.852, 3.673, 10.08], [1.233, 3.27, 11.442], [0.263, 7.978, 10.549], [10.432, 10.447, 5.38], [4.257, 4.004, 6.292], [5.39, 1.327, 13.095], [6.905, 6.053, 14.649], [0.81, 9.45, 10.978], [10.132, 0.089, 11.134], [0.467, 5.274, 8.691], [2.857, 8.596, 13.137], [8.959, 7.436, 12.554], [1.497, 9.141, 12.411], [6.55, 6.152, 6.176], [5.526, 9.987, 23.808], [7.991, 8.568, 22.466], [2.976, 10.11, 23.922], [2.203, 5.89, 17.395], [4.442, 1.982, 15.945], [0.307, 1.424, 21.97], [5.277, 2.445, 17.825], [10.499, 10.138, 23.965], [9.827, 1.564, 23.612], [6.351, 2.948, 19.596], [0.242, 8.364, 21.855], [1.14, 0.72, 17.778], [9.594, 4.901, 23.479], [1.913, 3.936, 13.816], [1.77, 10.118, 20.296], [7.362, 6.64, 20.456], [10.45, 4.665, 18.428], [0.013, 5.156, 21.686], [3.087, 6.768, 23.849], [8.015, 4.716, 22.295], [6.082, 2.176, 14.742], [0.591, 3.227, 23.758], [8.46, 6.593, 23.939], [6.747, 10.172, 22.239], [1.778, 3.104, 16.915], [4.344, 4.118, 18.521], [5.527, 5.035, 21.822], [2.651, 5.184, 19.267], [5.555, 1.511, 22.003], [5.767, 5.013, 19.809], [4.23, 8.45, 23.36], [1.92, 3.223, 22.233], [10.469, 6.372, 17.276], [2.743, 8.477, 21.946], [1.632, 10.173, 22.315], [9.681, 9.591, 19.371], [4.282, 1.264, 23.612], [7.887, 1.641, 19.381], [0.539, 5.725, 15.386], [9.652, 8.243, 23.517], [0.4, 6.653, 23.82], [5.431, 8.577, 21.664], [2.821, 5.015, 22.005], [8.709, 6.209, 16.32], [5.808, 1.954, 24.62], [0.564, 2.553, 18.51], [2.942, 8.558, 18.583], [8.678, 3.173, 24.32], [6.956, 6.542, 22.422], [9.136, 5.103, 20.014], [8.066, 1.083, 22.891], [5.578, 7.148, 16.809], [4.35, 5.151, 23.514], [2.21, 4.588, 15.652], [5.835, 8.936, 18.862], [0.632, 8.276, 17.395], [4.242, 6.238, 19.755], [3.506, 3.228, 23.683], [3.987, 0.947, 18.427], [7.459, 10.398, 20.321], [9.304, 1.672, 17.953], [5.579, 6.98, 23.796], [2.76, 1.359, 22.091], [1.714, 6.677, 22.251], [7.958, 8.521, 19.392], [9.193, 3.09, 20.065], [6.038, 4.506, 24.3], [1.809, 3.385, 20.026], [6.8, 5.603, 16.665], [6.703, 1.025, 17.817], [0.903, 8.533, 19.481], [6.868, 3.021, 23.381], [6.152, 9.503, 16.791], [4.128, 9.698, 19.766], [3.632, 10.002, 13.465], [9.566, 6.996, 19.165], [8.223, 10.18, 12.882], [2.882, 0.697, 16.613], [9.625, 0.07, 15.118], [4.08, 9.548, 16.286], [6.941, 0.263, 15.156], [2.777, 7.704, 14.447], [9.162, 6.097, 14.149], [5.983, 3.735, 13.402], [9.846, 4.353, 13.021], [8.008, 3.502, 12.191], [3.15, 1.438, 11.729], [1.566, 6.669, 20.132], [7.41, 5.142, 18.563], [5.294, 5.623, 13.484], [4.112, 5.27, 15.254], [9.831, 10.176, 17.171], [3.502, 7.567, 16.516]]}, "structure_after_r2SCAN": {"cell_angstrom": [10.5, 10.5, 30.0], "elements": "Si Si O O Si O Si O Si Si O O O O O O Si O O Si O O Si O O O O O Si O O O O Si O O Si Si O O Si O Si Si O O Si Si O O O O O O Si O O O O O O O Si O O Si O Si Si O O Si O O O O O O Hf O Hf O O O Hf O O O O O O O Hf O O Hf O O O Hf O Hf Hf Hf Hf O Hf O Hf Hf O Hf O O O O O Hf O O Hf Hf O O Hf Hf O O O O O O O O O Hf Hf O O O Hf O Hf Hf Tm Po O O O Tm O O O O Tm O O Tm O O O Po O Tm Tm", "tags": "010100001110000111011110010011111110011000011100010101100011100111101110222111122111211111221222111121221221211221212112212121111211122211211112111111111111111111111", "positions_angstrom": [[4.026, 0.804, 6.349], [8.507, 0.732, 14.26], [7.85, 9.579, 5.503], [7.764, 6.929, 10.018], [6.425, 9.243, 6.261], [7.815, 1.216, 8.717], [9.622, 6.257, 6.178], [5.628, 2.714, 8.996], [5.162, 8.496, 11.118], [2.614, 2.634, 10.8], [6.613, 3.912, 16.315], [0.784, 2.546, 5.658], [5.471, 4.987, 5.709], [0.204, 5.222, 5.478], [9.85, 6.064, 7.797], [5.353, 7.816, 9.649], [7.171, 2.36, 9.624], [1.894, 9.97, 9.809], [6.724, 6.075, 7.77], [6.371, 6.554, 9.277], [10.269, 5.265, 10.191], [3.67, 3.808, 10.468], [1.096, 4.433, 12.646], [9.876, 7.841, 5.831], [8.093, 5.905, 5.669], [5.1, 10.123, 11.169], [2.8, 4.302, 5.597], [1.184, 4.244, 7.671], [7.821, 7.138, 11.633], [7.682, 1.564, 11.117], [1.723, 6.197, 9.273], [2.149, 2.03, 9.389], [8.255, 2.313, 13.859], [4.747, 4.066, 9.291], [5.584, 5.292, 9.928], [3.598, 0.368, 7.882], [8.024, 10.09, 8.626], [0.86, 6.476, 10.644], [6.427, 7.959, 12.028], [4.524, 2.376, 6.193], [1.084, 0.961, 5.961], [5.212, 10.276, 5.877], [9.383, 9.387, 6.073], [8.559, 0.16, 11.356], [1.439, 5.959, 12.068], [7.55, 5.655, 12.252], [1.238, 4.073, 6.059], [2.177, 0.593, 8.671], [4.113, 4.438, 7.85], [8.298, 9.177, 17.456], [6.049, 7.687, 5.862], [3.842, 7.949, 11.924], [2.629, 0.649, 5.48], [8.043, 9.634, 10.188], [4.446, 0.58, 12.356], [6.734, 9.429, 7.863], [9.28, 9.691, 7.678], [1.032, 0.646, 7.549], [7.897, 3.714, 9.962], [1.322, 3.286, 11.518], [0.356, 7.998, 10.536], [10.432, 10.447, 5.38], [4.257, 4.004, 6.292], [5.483, 1.465, 13.146], [7.049, 6.276, 14.594], [0.866, 9.473, 10.982], [10.187, 0.113, 11.101], [0.467, 5.274, 8.691], [2.955, 8.709, 13.123], [9.082, 7.628, 12.472], [1.569, 9.21, 12.415], [6.55, 6.152, 6.176], [5.768, 10.393, 23.8], [8.234, 8.974, 22.458], [3.219, 10.517, 23.913], [2.381, 6.251, 17.35], [4.627, 2.317, 15.948], [0.551, 1.843, 21.96], [5.486, 2.817, 17.816], [10.742, 10.544, 23.956], [10.07, 1.97, 23.604], [6.585, 3.352, 19.558], [0.48, 8.751, 21.847], [1.323, 1.086, 17.817], [9.837, 5.308, 23.471], [2.107, 4.106, 13.845], [2.019, 10.492, 20.292], [7.597, 7.034, 20.447], [10.68, 5.067, 18.428], [0.25, 5.554, 21.668], [3.33, 7.174, 23.841], [8.258, 5.122, 22.287], [6.242, 2.417, 14.728], [0.834, 3.633, 23.75], [8.703, 7.0, 23.931], [6.99, 10.578, 22.23], [1.956, 3.47, 16.935], [4.539, 4.48, 18.519], [5.761, 5.449, 21.805], [2.846, 5.556, 19.231], [5.798, 1.918, 21.995], [5.977, 5.412, 19.793], [4.473, 8.856, 23.352], [2.163, 3.629, 22.224], [10.643, 6.739, 17.23], [2.986, 8.883, 21.938], [1.875, 10.58, 22.307], [9.903, 9.956, 19.363], [4.525, 1.67, 23.604], [8.088, 2.022, 19.344], [0.683, 5.981, 15.354], [9.895, 8.649, 23.508], [0.643, 7.06, 23.812], [5.64, 9.014, 21.644], [3.064, 5.421, 21.997], [8.877, 6.548, 16.264], [6.051, 2.36, 24.612], [0.737, 2.927, 18.531], [3.161, 8.949, 18.547], [8.921, 3.58, 24.312], [7.199, 6.948, 22.414], [9.382, 5.495, 20.022], [8.309, 1.49, 22.882], [5.791, 7.506, 16.738], [4.593, 5.557, 23.506], [2.372, 4.907, 15.638], [6.062, 9.279, 18.88], [0.83, 8.638, 17.355], [4.452, 6.628, 19.687], [3.75, 3.634, 23.675], [4.215, 1.298, 18.434], [7.675, 10.789, 20.299], [9.492, 2.045, 17.908], [5.822, 7.386, 23.788], [3.003, 1.765, 22.083], [1.957, 7.084, 22.243], [8.179, 8.891, 19.383], [9.437, 3.474, 20.007], [6.282, 4.913, 24.292], [2.02, 3.781, 20.024], [6.995, 5.933, 16.636], [6.894, 1.38, 17.812], [1.141, 8.92, 19.455], [7.111, 3.427, 23.373], [6.349, 9.822, 16.808], [4.347, 10.047, 19.755], [3.738, 10.101, 13.429], [9.786, 7.362, 19.13], [8.318, 10.331, 12.899], [3.074, 1.03, 16.646], [9.821, 0.366, 15.062], [4.278, 9.886, 16.25], [7.145, 0.548, 15.17], [2.898, 7.85, 14.458], [9.3, 6.278, 14.088], [6.127, 3.902, 13.342], [10.017, 4.482, 13.046], [8.197, 3.65, 12.084], [3.282, 1.49, 11.691], [1.805, 7.066, 20.113], [7.6, 5.548, 18.529], [5.455, 5.772, 13.492], [4.317, 5.506, 15.226], [10.033, 10.538, 17.15], [3.692, 7.914, 16.514]]}, "notes_on_the_results": {"known_limit": "Where our DFT code holds a lanthanide's 4f shell in the core, it uses pslibrary's PAW files with an added f projector. That projector was set by agreement with VASP, so a repeat in VASP isn't wholly independent. "}, "run_times": ["melt and quench of 2 cells with the learned potential PET-MAD, 64 runs (165 atoms): 2,279 to 7,648 s each on 4 vCPUs (AMD EPYC, Intel Xeon).", "r²SCAN relaxation in our DFT code, 127 runs (165 atoms): 363 to 1,879 s each on 16 vCPUs (AMD EPYC, Intel Xeon).", "HSE06 single point in our DFT code, 4 runs (165 atoms): 775 to 1,304 s each on 16 vCPUs (AMD EPYC, Intel Xeon)."]}